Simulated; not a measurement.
{"formula": "Na2PdCr2O8", "space_group": "P-1", "property": "spin–orbit splittings at the band edges", "method": {"name": "r²SCAN with spin–orbit coupling", "program": "dft", "known_error": "In our tests on 11 semiconductors with no atom heavier than tellurium, r²SCAN's split-off energies were typically 5% under the measured ones (in Carrier and Wei, arXiv:cond-mat/0403409), while its gaps are usually too narrow, and its spin splittings have had only one test against measurement (Sakano et al., arXiv:1205.3005)."}, "notes": ["The bands, and so the gap, were made self-consistent with spin–orbit coupling, with no atom moved.", "The crystal has an inversion, which with time reversal keeps every level twofold, so no band's spins are split.", "Coordinates of k are in the reciprocal axes of the conventional cell.", "The remaining notes are on the crystal's structure and ground state.", "In our tests on compounds of Rh, Ir, Pd, Pt or Au with oxygen or a halogen, the gap in r²SCAN was typically 30 to 50% narrower than HSE06's, which may itself be too wide."], "caution": "The crystal's structure or ground state is in some doubt; see the notes after the results.", "structure": {"cell": {"a": 5.341, "b": 5.474, "c": 7.17, "alpha": 63.65, "beta": 90.77, "gamma": 73.31}, "sites": [["Na", "2i", 0.2367, 0.1858, 0.3278], ["Pd", "1a", 0, 0, 0], ["Cr", "2i", 0.3773, 0.3801, 0.769], ["O", "2i", 0.211, 0.7179, 0.6303], ["O", "2i", 0.2242, 0.2396, -0.0225], ["O", "2i", 0.3155, 0.6465, 0.1454], ["O", "2i", 0.3864, 0.2144, 0.6304]], "relaxed_in": "r²SCAN", "starting_structure": "a calculated one from the Open Quantum Materials Database"}, "values": {"r²SCAN_gap_without_the_coupling_eV": 1.22, "r²SCAN_gap_with_the_coupling_eV": 1.18, "valence_top_at": "zone-boundary point k = (0, 0.5, 0)", "conduction_bottom_at": "zone-boundary point k = (0, 0, 0.5)", "valence_spin_splitting_meV": 0, "valence_spin_splitting_coefficient_α_eV_Å": 0, "conduction_spin_splitting_meV": 0, "conduction_spin_splitting_coefficient_α_eV_Å": 0}, "ground_state": {"method": "r²SCAN", "program": "dft", "energy_above_hull_meV_per_atom": 5, "magnetic_order": "none"}, "notes_on_the_results": {"notes": ["Without the coupling, the valence edge at the zone-boundary point k = (0, 0.5, 0) has three levels within 391 meV. With it, the second pair of levels there lies 246 meV lower than the first, and the third 463 meV lower. The closest fit to one threefold level has a split-off energy of 198 meV. That doesn't count as a value, since levels so far apart may be unrelated, and fit by chance.", "Without the coupling, the conduction edge isn't a threefold level that lies clear of the other bands, so it gets no split-off energy.", "The remaining notes are on the crystal's structure and ground state.", "The crystal's relaxation moved far from the starting structure."]}, "run_times": {"this_property": ["r²SCAN+SOC single point with band energies (13 atoms, 60 k-points, with a search for the band edges over many further k-points): 25 s on 16 vCPUs (Intel Xeon)."]}}